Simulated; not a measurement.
{"series": "Selective deposition: a molecule's loss from a layer of each inhibitor on β-Si₃N₄(0001) with 6.0 OH and 6.0 NH per nm², by H₂O [water]", "what_changes": "the inhibitor", "about": "These values are gathered from the members' own records, and the series may have further members that aren't given here. A pair of members is compared in the methods that have both. The methods disagree on it if two put it in opposite orders, each by more than any stated margin, and it's otherwise too close to tell if one is within that margin. Signs are counted likewise. A percentage is null where the mean size is within the margin. Agreement between methods doesn't show that they're right.", "quantities": [{"quantity": "the energy of the fastest reaction's top, from the reactants, in eV", "methods_and_checks": ["Each member is the first loss from one small, full layer, of a molecule from its better-held half (or of the nearest pairs, for a disulfide). A molecule's going back as it came is left out of the losses by heat. Which sorts were searched depends on what lies near those molecules, such as a proton of the face's, so a difference between members may be their packings' doing. A lower path, or another reaction altogether, may exist. Plane-wave PAW DFT on slabs in the DFT code. Learned potentials proposed the structures, r²SCAN+rVV10 converged them, and any other method is a single point on those. Energies have no zero-point terms. The fastest of the searched reactions is taken for each member, by transition-state theory at 250 °C and 10 Pa, so its sort can change along the series. No rate can exceed the gas's collisions with a site. A star marks what is bound to the surface, and an amorphous face is one small patch, whose sites may not be typical. A product can fall back until its by-product leaves, or until a further step uses it up, which is assumed to take a second. An H atom that splits off an arriving molecule on a metal is assumed not to return. This method's transition states missed our check against measurements: r²SCAN+rVV10 put 18 of 19, mostly of small molecules on silicon and metals, lower against the gas than experiments do, and was off by 0.38 eV on average (76% of their mean size, or 3.7 decades in a rate at 250 °C), and rev-vdW-DF2 by 0.30 eV (59%). A second check judged r²SCAN+rVV10's mean errors by pass marks that we fixed beforehand. Its measurements are mostly of small molecules, and its desorptions mostly of weakly bound ones, near 200 K. The 55 free-energy barriers to desorption from metals were 22% off, mostly too high, which passes, but is no better than guessing one value for all (rev-vdW-DF2 was 30% off, mostly too low, and misses). Without Au and Ag r²SCAN+rVV10's error is 32%, which would miss. The 31 on bare oxides and graphite were 18% off, which passes (rev-vdW-DF2 was 29% off, and misses). The 20 prefactors of desorption were 1.5 decades off, mostly too high, which only just passes, but is no better than guessing one value for all. The 16 free-energy barriers to a first reaction on metals were 26% off, mostly too low, which misses (rev-vdW-DF2 was 26% off, mostly too low, and misses). The 14 free-energy barriers to a layer's decomposition on metals were 51% off, mostly too high, which misses, and is no better than guessing one value for all (rev-vdW-DF2 was 50% off, and misses). The worst was four times too high, in a perfect layer that left its fragments no free site, and 3 more layers gave no value. The 10 chances that a precursor reacts at a collision were 4.2 decades off, too high in 8, which misses, and is no better than guessing one value for all (rev-vdW-DF2 was 4.0 decades off, too high in 8, and misses). About half of those references are our estimates from the dose that saturates a face, whereas the calculation is for its best site. The 12 chances that H₂ or CH₄ reacts at a collision with a metal were 1.6 decades off, too high in 12, which passes (rev-vdW-DF2 was 1.0 decades off, too high in 10, and passes). The 43 full layers' densities were 27% off, which misses. On metals the outcome was right for 42 of 43 molecules that react on heating, and 18 of 27 that leave whole, which misses. Another 5 of its slowest cases hadn't ended. No rate was checked for a precursor of Mo, Ru or Hf, on a native oxide, or for any precursor on a layer. These are calculated steps on ideal slabs, and no forecast of whether or where a film grows, even where the methods agree. A rule that we built on such steps called 22 of 50 published cases of selective deposition rightly (44%), where always saying “no selectivity” gets 25."], "members": [{"member": "SiMe₂(NMe₂)₂ [bis(dimethylamino)dimethylsilane]", "note": "C₄H₁₂NSi* + H₂O → C₄H₁₃NOSi + H*.", "r²SCAN+rVV10": 1.01, "rev-vdW-DF2": 1.09, "optB88-vdW": 1.1, "HSE06-D3(BJ)": 1.22, "ωB97M-V": 1.22}, {"member": "SiMe₃(NMe₂) [(dimethylamino)trimethylsilane]", "note": "C₃H₉Si* + H₂O → C₃H₁₀OSi + H*.", "r²SCAN+rVV10": 1.07, "rev-vdW-DF2": 1.09, "optB88-vdW": 1.1, "HSE06-D3(BJ)": 1.22, "ωB97M-V": 1.17}], "agreement": {"margin": 0.03, "all methods": {"on_each_member's_sign": {"agree": 2, "disagree": 0}, "on_each_pair's_order": {"agree": 0, "disagree": 1}}, "rev-vdW-DF2 against r²SCAN+rVV10": {"on_each_member's_sign": {"agree": 2, "disagree": 0}, "on_each_pair's_order": {"agree": 0, "disagree": 0, "too_close_to_tell": 1}, "mean_difference": 0.05, "mean_absolute_difference_as_percent_of_the_mean_size": 4.8, "mean_absolute_difference_in_changes_between_members_as_percent_of_their_mean_size": 100.0}, "optB88-vdW against r²SCAN+rVV10": {"on_each_member's_sign": {"agree": 2, "disagree": 0}, "on_each_pair's_order": {"agree": 0, "disagree": 0, "too_close_to_tell": 1}, "mean_difference": 0.06, "mean_absolute_difference_as_percent_of_the_mean_size": 5.8, "mean_absolute_difference_in_changes_between_members_as_percent_of_their_mean_size": 100.0}, "HSE06-D3(BJ) against r²SCAN+rVV10": {"on_each_member's_sign": {"agree": 2, "disagree": 0}, "on_each_pair's_order": {"agree": 0, "disagree": 0, "too_close_to_tell": 1}, "mean_difference": 0.18, "mean_absolute_difference_as_percent_of_the_mean_size": 17.3, "mean_absolute_difference_in_changes_between_members_as_percent_of_their_mean_size": 100.0}, "ωB97M-V against r²SCAN+rVV10": {"on_each_member's_sign": {"agree": 2, "disagree": 0}, "on_each_pair's_order": {"agree": 0, "disagree": 1}, "mean_difference": 0.155, "mean_absolute_difference_as_percent_of_the_mean_size": 14.9, "mean_absolute_difference_in_changes_between_members_as_percent_of_their_mean_size": 183.3}}}, {"quantity": "the fastest reaction's barrier from the bound molecule, in eV", "methods_and_checks": ["Each member is the first loss from one small, full layer, of a molecule from its better-held half (or of the nearest pairs, for a disulfide). A molecule's going back as it came is left out of the losses by heat. Which sorts were searched depends on what lies near those molecules, such as a proton of the face's, so a difference between members may be their packings' doing. A lower path, or another reaction altogether, may exist. Plane-wave PAW DFT on slabs in the DFT code. Learned potentials proposed the structures, r²SCAN+rVV10 converged them, and any other method is a single point on those. Energies have no zero-point terms. The fastest of the searched reactions is taken for each member, by transition-state theory at 250 °C and 10 Pa, so its sort can change along the series. No rate can exceed the gas's collisions with a site. A star marks what is bound to the surface, and an amorphous face is one small patch, whose sites may not be typical. A product can fall back until its by-product leaves, or until a further step uses it up, which is assumed to take a second. An H atom that splits off an arriving molecule on a metal is assumed not to return. This method's transition states missed our check against measurements: r²SCAN+rVV10 put 18 of 19, mostly of small molecules on silicon and metals, lower against the gas than experiments do, and was off by 0.38 eV on average (76% of their mean size, or 3.7 decades in a rate at 250 °C), and rev-vdW-DF2 by 0.30 eV (59%). A second check judged r²SCAN+rVV10's mean errors by pass marks that we fixed beforehand. Its measurements are mostly of small molecules, and its desorptions mostly of weakly bound ones, near 200 K. The 55 free-energy barriers to desorption from metals were 22% off, mostly too high, which passes, but is no better than guessing one value for all (rev-vdW-DF2 was 30% off, mostly too low, and misses). Without Au and Ag r²SCAN+rVV10's error is 32%, which would miss. The 31 on bare oxides and graphite were 18% off, which passes (rev-vdW-DF2 was 29% off, and misses). The 20 prefactors of desorption were 1.5 decades off, mostly too high, which only just passes, but is no better than guessing one value for all. The 16 free-energy barriers to a first reaction on metals were 26% off, mostly too low, which misses (rev-vdW-DF2 was 26% off, mostly too low, and misses). The 14 free-energy barriers to a layer's decomposition on metals were 51% off, mostly too high, which misses, and is no better than guessing one value for all (rev-vdW-DF2 was 50% off, and misses). The worst was four times too high, in a perfect layer that left its fragments no free site, and 3 more layers gave no value. The 10 chances that a precursor reacts at a collision were 4.2 decades off, too high in 8, which misses, and is no better than guessing one value for all (rev-vdW-DF2 was 4.0 decades off, too high in 8, and misses). About half of those references are our estimates from the dose that saturates a face, whereas the calculation is for its best site. The 12 chances that H₂ or CH₄ reacts at a collision with a metal were 1.6 decades off, too high in 12, which passes (rev-vdW-DF2 was 1.0 decades off, too high in 10, and passes). The 43 full layers' densities were 27% off, which misses. On metals the outcome was right for 42 of 43 molecules that react on heating, and 18 of 27 that leave whole, which misses. Another 5 of its slowest cases hadn't ended. No rate was checked for a precursor of Mo, Ru or Hf, on a native oxide, or for any precursor on a layer. These are calculated steps on ideal slabs, and no forecast of whether or where a film grows, even where the methods agree. A rule that we built on such steps called 22 of 50 published cases of selective deposition rightly (44%), where always saying “no selectivity” gets 25."], "members": [{"member": "SiMe₂(NMe₂)₂ [bis(dimethylamino)dimethylsilane]", "note": "C₄H₁₂NSi* + H₂O → C₄H₁₃NOSi + H*.", "r²SCAN+rVV10": 1.45, "rev-vdW-DF2": 1.46, "optB88-vdW": 1.5, "HSE06-D3(BJ)": 1.59, "ωB97M-V": 1.52}, {"member": "SiMe₃(NMe₂) [(dimethylamino)trimethylsilane]", "note": "C₃H₉Si* + H₂O → C₃H₁₀OSi + H*.", "r²SCAN+rVV10": 1.51, "rev-vdW-DF2": 1.4, "optB88-vdW": 1.48, "HSE06-D3(BJ)": 1.55, "ωB97M-V": 1.57}], "agreement": {"margin": 0.03, "all methods": {"on_each_member's_sign": {"agree": 2, "disagree": 0}, "on_each_pair's_order": {"agree": 0, "disagree": 1}}, "rev-vdW-DF2 against r²SCAN+rVV10": {"on_each_member's_sign": {"agree": 2, "disagree": 0}, "on_each_pair's_order": {"agree": 0, "disagree": 1}, "mean_difference": -0.05, "mean_absolute_difference_as_percent_of_the_mean_size": 4.1, "mean_absolute_difference_in_changes_between_members_as_percent_of_their_mean_size": 200.0}, "optB88-vdW against r²SCAN+rVV10": {"on_each_member's_sign": {"agree": 2, "disagree": 0}, "on_each_pair's_order": {"agree": 0, "disagree": 0, "too_close_to_tell": 1}, "mean_difference": 0.01, "mean_absolute_difference_as_percent_of_the_mean_size": 2.7, "mean_absolute_difference_in_changes_between_members_as_percent_of_their_mean_size": 133.3}, "HSE06-D3(BJ) against r²SCAN+rVV10": {"on_each_member's_sign": {"agree": 2, "disagree": 0}, "on_each_pair's_order": {"agree": 0, "disagree": 1}, "mean_difference": 0.09, "mean_absolute_difference_as_percent_of_the_mean_size": 6.1, "mean_absolute_difference_in_changes_between_members_as_percent_of_their_mean_size": 166.7}, "ωB97M-V against r²SCAN+rVV10": {"on_each_member's_sign": {"agree": 2, "disagree": 0}, "on_each_pair's_order": {"agree": 1, "disagree": 0}, "mean_difference": 0.065, "mean_absolute_difference_as_percent_of_the_mean_size": 4.4, "mean_absolute_difference_in_changes_between_members_as_percent_of_their_mean_size": 16.7}}}, {"quantity": "the fastest reaction's effective free-energy barrier G at 250 °C and 10 Pa, in eV, such that its rate for a site is (kT/h) exp(−G/kT)", "methods_and_checks": ["Each member is the first loss from one small, full layer, of a molecule from its better-held half (or of the nearest pairs, for a disulfide). A molecule's going back as it came is left out of the losses by heat. Which sorts were searched depends on what lies near those molecules, such as a proton of the face's, so a difference between members may be their packings' doing. A lower path, or another reaction altogether, may exist. Plane-wave PAW DFT on slabs in the DFT code. Learned potentials proposed the structures, r²SCAN+rVV10 converged them, and any other method is a single point on those. Energies have no zero-point terms. The fastest of the searched reactions is taken for each member, by transition-state theory at 250 °C and 10 Pa, so its sort can change along the series. No rate can exceed the gas's collisions with a site. A star marks what is bound to the surface, and an amorphous face is one small patch, whose sites may not be typical. A product can fall back until its by-product leaves, or until a further step uses it up, which is assumed to take a second. An H atom that splits off an arriving molecule on a metal is assumed not to return. This method's transition states missed our check against measurements: r²SCAN+rVV10 put 18 of 19, mostly of small molecules on silicon and metals, lower against the gas than experiments do, and was off by 0.38 eV on average (76% of their mean size, or 3.7 decades in a rate at 250 °C), and rev-vdW-DF2 by 0.30 eV (59%). A second check judged r²SCAN+rVV10's mean errors by pass marks that we fixed beforehand. Its measurements are mostly of small molecules, and its desorptions mostly of weakly bound ones, near 200 K. The 55 free-energy barriers to desorption from metals were 22% off, mostly too high, which passes, but is no better than guessing one value for all (rev-vdW-DF2 was 30% off, mostly too low, and misses). Without Au and Ag r²SCAN+rVV10's error is 32%, which would miss. The 31 on bare oxides and graphite were 18% off, which passes (rev-vdW-DF2 was 29% off, and misses). The 20 prefactors of desorption were 1.5 decades off, mostly too high, which only just passes, but is no better than guessing one value for all. The 16 free-energy barriers to a first reaction on metals were 26% off, mostly too low, which misses (rev-vdW-DF2 was 26% off, mostly too low, and misses). The 14 free-energy barriers to a layer's decomposition on metals were 51% off, mostly too high, which misses, and is no better than guessing one value for all (rev-vdW-DF2 was 50% off, and misses). The worst was four times too high, in a perfect layer that left its fragments no free site, and 3 more layers gave no value. The 10 chances that a precursor reacts at a collision were 4.2 decades off, too high in 8, which misses, and is no better than guessing one value for all (rev-vdW-DF2 was 4.0 decades off, too high in 8, and misses). About half of those references are our estimates from the dose that saturates a face, whereas the calculation is for its best site. The 12 chances that H₂ or CH₄ reacts at a collision with a metal were 1.6 decades off, too high in 12, which passes (rev-vdW-DF2 was 1.0 decades off, too high in 10, and passes). The 43 full layers' densities were 27% off, which misses. On metals the outcome was right for 42 of 43 molecules that react on heating, and 18 of 27 that leave whole, which misses. Another 5 of its slowest cases hadn't ended. No rate was checked for a precursor of Mo, Ru or Hf, on a native oxide, or for any precursor on a layer. These are calculated steps on ideal slabs, and no forecast of whether or where a film grows, even where the methods agree. A rule that we built on such steps called 22 of 50 published cases of selective deposition rightly (44%), where always saying “no selectivity” gets 25."], "members": [{"member": "SiMe₂(NMe₂)₂ [bis(dimethylamino)dimethylsilane]", "note": "C₄H₁₂NSi* + H₂O → C₄H₁₃NOSi + H*. In r²SCAN+rVV10 that rate is 10^-10.2 s⁻¹.", "r²SCAN+rVV10": 2.41, "rev-vdW-DF2": 2.49, "optB88-vdW": 2.5, "HSE06-D3(BJ)": 2.62, "ωB97M-V": 2.62}, {"member": "SiMe₃(NMe₂) [(dimethylamino)trimethylsilane]", "note": "C₃H₉Si* + H₂O → C₃H₁₀OSi + H*. In r²SCAN+rVV10 that rate is 10^-10.3 s⁻¹.", "r²SCAN+rVV10": 2.42, "rev-vdW-DF2": 2.44, "optB88-vdW": 2.45, "HSE06-D3(BJ)": 2.57, "ωB97M-V": 2.52}], "agreement": {"margin": 0.05, "all methods": {"on_each_member's_sign": {"agree": 2, "disagree": 0}, "on_each_pair's_order": {"agree": 0, "disagree": 0, "too_close_to_tell": 1}}, "rev-vdW-DF2 against r²SCAN+rVV10": {"on_each_member's_sign": {"agree": 2, "disagree": 0}, "on_each_pair's_order": {"agree": 0, "disagree": 0, "too_close_to_tell": 1}, "mean_difference": 0.05, "mean_absolute_difference_as_percent_of_the_mean_size": 2.1, "mean_absolute_difference_in_changes_between_members_as_percent_of_their_mean_size": null}, "optB88-vdW against r²SCAN+rVV10": {"on_each_member's_sign": {"agree": 2, "disagree": 0}, "on_each_pair's_order": {"agree": 0, "disagree": 0, "too_close_to_tell": 1}, "mean_difference": 0.06, "mean_absolute_difference_as_percent_of_the_mean_size": 2.5, "mean_absolute_difference_in_changes_between_members_as_percent_of_their_mean_size": null}, "HSE06-D3(BJ) against r²SCAN+rVV10": {"on_each_member's_sign": {"agree": 2, "disagree": 0}, "on_each_pair's_order": {"agree": 0, "disagree": 0, "too_close_to_tell": 1}, "mean_difference": 0.18, "mean_absolute_difference_as_percent_of_the_mean_size": 7.5, "mean_absolute_difference_in_changes_between_members_as_percent_of_their_mean_size": null}, "ωB97M-V against r²SCAN+rVV10": {"on_each_member's_sign": {"agree": 2, "disagree": 0}, "on_each_pair's_order": {"agree": 0, "disagree": 0, "too_close_to_tell": 1}, "mean_difference": 0.155, "mean_absolute_difference_as_percent_of_the_mean_size": 6.4, "mean_absolute_difference_in_changes_between_members_as_percent_of_their_mean_size": null}}}]}